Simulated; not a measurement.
{"formula": "FeNi6Pt2", "space_group": "C2/m", "property": "orbital make-up of the electronic states", "method": {"name": "r²SCAN, with Löwdin's projections of the states", "program": "our DFT code", "known_error": "In our tests on 61 crystals, our DFT code and VASP agreed within 0.05 eV on a centre and 1 point on a share nine times in ten, but another choice of orbitals often changes a share by 10 to 60% of itself, and typically moves a centre by 0.1 eV, or by 0.3 for an early metal's d and 0.7 for a metal's p."}, "notes": ["Our DFT code projects the states on free atoms' orbitals, made orthogonal by Löwdin's method, and our own script averages over energy, so counts and shares are approximate.", "A shell's centre is the mean energy of the middle 80% of its filled states, over all its element's atoms, and its marks are the means around their 10% and 90% points. Its count includes its share of the bonds, so a formally empty shell has one too.", "Energies are from the Fermi level, and states are counted down to −12 eV. A shell may have gaps between its marks, so its centre is a mean and needn't be a level. Weight in a distant band can pull a mark far out, and the centre too.", "Densities of states are of both spins, and are converged to about 5%, except beside narrow peaks and in dips. Those at the Fermi level are averaged over about 0.1 eV, so beside a steep edge they take in its tail.", "The rest of the states lies in shells that aren't named, such as most elements' outer s, or in no orbital, as between the atoms. Most metals' empty p shells aren't projected on, so their neighbours' counts and shares take in part of that weight.", "These states are calculated without spin–orbit coupling, which would split Pt 5d.", "The remaining notes are on the crystal's structure and ground state.", "r²SCAN puts the magnetic metals Cr, Fe and Co too low in energy beside many of their compounds, so one that has been made can seem unstable, most of all where that element is among its competing phases.", "r²SCAN can give a metal moments that are too large, or that the real one lacks, and can choose the wrong order."], "structure": {"cell": {"a": 8.19, "b": 3.594, "c": 7.703, "beta": 109.32}, "sites": [["Fe", "2a", 0, 0, 0], ["Ni", "4i", 0.0039, 0, 0.6837], ["Ni", "4i", 0.3316, 0, 0.1029], ["Ni", "4i", 0.343, 0, 0.791], ["Pt", "4i", 0.3324, 0, 0.4331]], "relaxed_in": "r²SCAN", "starting_structure": "a calculated one from the Alexandria database"}, "values": {"filled_shells": {"Fe 3d": {"electrons_per_atom": 6.6, "centre_eV": -3.58, "lower_mark_eV": -5.2, "upper_mark_eV": -1.3}, "Ni 3d": {"electrons_per_atom": 8.8, "centre_eV": -2.21, "lower_mark_eV": -4.3, "upper_mark_eV": -0.7}, "Pt 5d": {"electrons_per_atom": 9.0, "centre_eV": -3.89, "lower_mark_eV": -6.1, "upper_mark_eV": -0.9}}, "states_at_the_fermi_level_per_eV_per_atom": 0.86, "mean_states_per_eV_per_atom_in_ranges_from_the_fermi_level": {"−1.5 to 0 eV": 1.61, "−0.3 to 0 eV": 0.87, "0 to 0.3 eV": 0.9, "0 to 1.5 eV": 0.75}, "shares_at_the_fermi_level_percent": {"Ni 3d": 72, "Pt 5d": 14, "Fe 3d": 4, "the rest": 10}, "states_at_the_fermi_level_per_eV_per_atom_of_its_element": {"Fe 3d": 0.3, "Ni 3d": 0.93, "Pt 5d": 0.56}}, "ground_state": {"method": "r²SCAN", "program": "our DFT code", "energy_above_hull_meV_per_atom": 58, "magnetic_order": "ferromagnetic"}, "notes_on_the_results": {"notes": ["Within 1.5 eV of the Fermi level the density of states, per eV and atom and averaged over about 0.1 eV, is highest (2.71) at −1.35 eV. Within 1.5 eV of the Fermi level it is lowest (0.41) at +1.45 eV."]}, "run_times": {"this_property": ["Our DFT code, r²SCAN single point with density of states (9 atoms, 11×11×11 k-mesh, 21×21×21 k-mesh for the density of states, spin-polarised): 4.7 min on 16 vCPUs (AMD EPYC)."]}}